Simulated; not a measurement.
{"formula": "Zr3Cu9Al2", "space_group": "Immm", "property": "relaxed structure and formation energy", "method": {"name": "r²SCAN", "program": "dft", "known_error": "On alloys and other crystals with few anions or none in our tests, it missed measured formation enthalpies by 0.05 eV per atom and volumes by 1.5% on average. Its competing phases and elements may have used any of our builds. Put on one zero, their energies agreed within 0.13 meV per atom in nine of ten, but about one magnetic run in fifty ended in another state."}, "notes": ["A learned potential took the relaxation's first steps, and DFT finished it. No distortion of lower symmetry was looked for, except any that an order of spins or orbitals brings, so the crystal may be unstable against one.", "The hull is built from a list of measured and predicted phases of these elements, in the same method. Most of those were relaxed by a learned potential and then loosely by DFT, which in a few left the potential's cell as it was.", "In our tests the cohesive energies of 22 transition metals missed by 0.4 eV per atom on average, and a compound carries its elements' errors in proportion.", "The states at the Fermi level are averaged over about 0.1 eV.", "A label such as Zr1 counts that element's sites, in the structure's order.", "The formation energy is relative to ω-Zr (lower in r²SCAN than its usual form), fcc Cu and fcc Al.", "Our list of phases has no other structure of this formula, so none was compared."], "structure": {"cell": {"a": 4.116, "b": 8.187, "c": 12.057}, "sites": [["Zr", "2a", 0, 0, 0], ["Zr", "4i", 0, 0, 0.2853], ["Cu", "2d", 0.5, 0, 0.5], ["Cu", "8l", 0, 0.2886, 0.1362], ["Cu", "8l", 0, 0.3558, 0.3373], ["Al", "4h", 0, 0.1817, 0.5]], "relaxed_in": "r²SCAN", "before_relaxation": {"source": "a calculated one from the Alexandria database", "space_group": "Immm", "cell": {"a": 4.166, "b": 8.313, "c": 12.059}, "sites": [["Zr", "2a", 0, 0, 0], ["Zr", "4i", 0, 0, 0.284], ["Cu", "2d", 0.5, 0, 0.5], ["Cu", "8l", 0, 0.2884, 0.1374], ["Cu", "8l", 0, 0.3564, 0.3397], ["Al", "4h", 0, 0.1777, 0.5]]}}, "values": {"formation_energy_eV_per_atom": -0.203, "energy_above_hull_meV_per_atom": 99, "cohesive_energy_eV_per_atom": 4.44, "band_gap_eV": 0.0, "states_at_fermi_level_per_eV_per_atom": 0.63, "unenhanced_sommerfeld_coefficient_mJ_per_K2_per_mol_of_atoms": 1.49, "density_g_per_cm3": 7.35, "volume_Å3_per_atom": 14.51, "magnetic_order": "none", "dimensions_of_bonding": 3, "is_polar": false, "nearest_neighbours_Å": {"Cu–Cu": 2.36, "Cu–Al": 2.42, "Zr–Cu": 2.8}, "neighbours": {"Zr1": "12 Cu (4 at 2.88 and 8 at 3.08 Å), 4 Al at 3.32 Å and 2 Zr at 3.44 Å", "Zr2": "14 Cu at 2.80 to 3.31 Å, 2 Al at 2.99 Å and 1 Zr at 3.44 Å", "Cu1": "4 Cu at 2.39 Å, 4 Al at 2.54 Å and 4 Zr at 3.31 Å", "Cu2": "4 Cu (3 at 2.39 and 1 at 2.49 Å), 2 Al at 2.64 Å and 4 Zr (2 at 2.85, 1 at 2.88 and 1 at 2.97 Å)", "Cu3": "4 Cu (1 at 2.36, 2 at 2.39 and 1 at 2.49 Å), 1 Al at 2.42 Å and 5 Zr (2 at 2.80, 1 at 2.98 and 2 at 3.08 Å)", "Al": "8 Cu (2 at 2.42, 2 at 2.54 and 4 at 2.64 Å), 1 Al at 2.97 Å and 4 Zr (2 at 2.99 and 2 at 3.32 Å)"}, "lowest_mixture_of_other_formulas": [{"formula": "Zr6Cu16Al7", "space_group": "Fm-3m", "share_of_atoms": 0.592, "formation_energy_eV_per_atom": -0.39, "structure_is_from": "the Materials Project"}, {"formula": "Zr14Cu51", "space_group": "P-6", "share_of_atoms": 0.34, "formation_energy_eV_per_atom": -0.176, "structure_is_from": "the Materials Project"}, {"formula": "Zr3Cu8", "space_group": "Pnma", "share_of_atoms": 0.068, "formation_energy_eV_per_atom": -0.181, "structure_is_from": "the Materials Project"}], "energy_above_that_mixture_meV_per_atom": 99}, "notes_on_the_results": {"notes": ["Weak moments appear on a coarse mesh of k-points, but the finest leaves only a net 0.07 μB in its cell of 14 atoms, which counts as a trace."]}, "run_times": {"relaxation_and_ground_state": ["The learned potential PET-MAD, first guess at the structure, which DFT may not use (14 atoms): 11 s on 4 vCPUs (Intel Xeon).", "r²SCAN single point, 4 runs (14 atoms): from 11 s (144 k-points, light settings) to 39 s (144 k-points, spin-polarised, light settings) on 4 vCPUs (Intel Xeon), summing to 1.8 min.", "r²SCAN single point, 7 runs (spin-polarised): from 21 s (14 atoms, 192 k-points, light settings) to 85 s (28 atoms, 96 k-points, light settings) on 16 vCPUs (Intel Xeon), summing to 5.0 min.", "r²SCAN relaxation, 2 runs (14 atoms, spin-polarised): 30 s (189 k-points, 5 steps) and 2.1 min (432 k-points, 4 steps) on 16 vCPUs.", "r²SCAN single point with band energies (14 atoms, 288 k-points, bands at 193 k-points): 36 s on 16 vCPUs (Intel Xeon).", "Together these used 2.3 vCPU-hours."]}}